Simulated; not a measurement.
{"formula": "Ba2BiFeS5", "space_group": "Pnma", "property": "sound speeds, the Debye temperature, and rough estimates of the thermal conductivity", "method": {"name": "Christoffel's equation for sound, starting from the crystal as relaxed in AM05", "program": "VASP 6.6.1", "in_general": "The elastic constants, from strained cells in the ground state's own method, give the speeds and the Debye temperature. Cahill's model gives the conductivity of a glass, and Slack's formula a rough one for the crystal, with no scattering calculated and the anharmonicity guessed from Poisson's ratio. In our test on 51 measured crystals, with r²SCAN's elastic constants, Slack's was typically off by a factor of 2.6, either way. The ground state's own program gives the stresses. Our own scripts fit the elastic constants to them, and apply the published formulas."}, "structure": {"cell": {"a": 12.029, "b": 8.815, "c": 8.776}, "sites": [["Ba", "8d", 0.177, 0.0094, 0.1149], ["Bi", "4c", 0.4859, 0.25, 0.9667], ["Fe", "4c", 0.4046, 0.25, 0.3268], ["S", "4c", 0.0038, 0.25, 0.965], ["S", "4c", 0.225, 0.25, 0.3833], ["S", "4c", 0.285, 0.25, 0.8723], ["S", "8d", 0.0548, 0.5446, 0.6854]], "relaxed_in": "AM05", "starting_structure": "a measured one from the Crystallography Open Database"}, "values": {"longitudinal_sound_speed_of_a_polycrystal_in_km/s": null, "shear_sound_speed_of_a_polycrystal_in_km/s": null, "Debye_mean_of_the_sound_speeds_in_km/s": null, "highest_sound_speed_in_any_direction_in_km/s": null, "lowest_sound_speed_in_any_direction_in_km/s": null, "acoustic_impedance_of_a_polycrystal_in_MRayl": null, "Debye_temperature_from_the_elastic_constants_in_K": null, "least_lattice_thermal_conductivity_at_300_K_by_Cahill's_model_in_W/(m_K)": null, "lattice_thermal_conductivity_at_300_K_by_Slack's_formula_in_W/(m_K)": null}, "notes_on_the_results": {"notes": ["Sound, from the elastic constants by VASP's AM05: not settled, since a strained cell's calculation failed."]}, "run_times": {"this_calculation": ["The learned potential PET-OMat, finite-difference Hessian to precondition DFT's relaxation, 6 runs (72 atoms): 22 to 32 s each on 4 vCPUs (AMD EPYC), summing to 2.6 min.", "VASP, AM05 relaxation in a fixed cell for the elastic constants, 5 runs (72 atoms, 32 k-points, spin-polarised): from 4.5 h (3 steps) to 9.1 h (6 steps) on 32 vCPUs, summing to 38 h.", "VASP, AM05 relaxation in a fixed cell for the elastic constants, unfinished (72 atoms, 32 k-points, spin-polarised): 10 h on 32 vCPUs (AMD EPYC).", "Together these used 1528 vCPU-hours."]}}